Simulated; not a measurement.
{"formula": "Ni2GeTe", "space_group": "Pmmn", "property": "band gap", "method": {"name": "HSE06, without phonons or spin–orbit coupling, but for the values that name the coupling", "program": "dft", "known_error": "In our tests HSE06 closed several narrow gaps, of up to 0.3 eV, and an optical one of 0.75 eV. A zero can also be false where the real crystal has a lower symmetry."}, "notes": ["The calculation keeps the crystal's symmetry, so it could miss a gap that needs orbitals or charges to order, or atoms to pair."], "structure": {"origin_choice": 2, "cell": {"a": 3.845, "b": 5.068, "c": 6.527}, "sites": [["Ni", "4e", 0.25, 0.507, 0.2302], ["Ge", "2a", 0.25, 0.25, 0.9195], ["Te", "2b", 0.25, 0.75, 0.5995]], "relaxed_in": "r²SCAN", "starting_structure": "a calculated one from the Open Quantum Materials Database"}, "values": {"band_gap_eV": 0.0, "band_gap_with_spin_orbit_eV": 0.0}, "ground_state": {"method": "r²SCAN", "program": "dft", "energy_above_hull_meV_per_atom": 85, "band_gap_eV": 0.0, "band_gap_with_spin_orbit_eV": 0.0, "magnetic_order": "none"}, "notes_on_the_results": {"notes": ["When HSE06 is made self-consistent with spin–orbit coupling, there is still no gap.", "The remaining notes are on the crystal's structure and ground state.", "The crystal's relaxation began in space group P2_1/m with 8 atoms in the primitive cell, and ended within 0.03 Å of the higher symmetry of space group Pmmn."]}, "run_times": {"this_property": ["HSE06 single point with band energies (8 atoms, 120 k-points, bands at 10 k-points): 24 s on 16 vCPUs (AMD EPYC).", "HSE06 single point (8 atoms, 120 k-points): 21 s on 16 vCPUs (AMD EPYC).", "r²SCAN+SOC single point with band energies (8 atoms, 210 k-points, with a search for the band edges over many further k-points): 27 s on 16 vCPUs (AMD EPYC).", "HSE06+SOC single point with band energies (8 atoms, 120 k-points, bands at 4 k-points): 2.0 min on 32 vCPUs (Intel Xeon).", "Together these used 83 vCPU-minutes."]}}